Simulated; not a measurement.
{"formula": "BaNiNp2S4", "space_group": "Cmcm", "property": "relaxed structure and formation energy", "method": {"name": "r²SCAN", "program": "dft", "known_error": "On compounds of Pa to Cm in our tests, with or without rVV10, it missed over 50 measured formation enthalpies by 0.07 to 0.08 eV per atom and 147 volumes by 2.2% on average."}, "notes": ["A learned potential took the relaxation's first steps, and DFT finished it. No distortion of lower symmetry was looked for, except any that an order of spins or orbitals brings, so the crystal may be unstable against one.", "The values with spin–orbit coupling rest on a further run, with no atom moved and the spins started along c. All the others leave it out. With Pa to Cm we haven't tested the coupling's effect on the formation energy against measurement, and it can differ much between functionals and between programs.", "The hull is built from a list of measured and predicted phases of these elements, in the same method. Most of those were relaxed by a learned potential and then loosely by DFT, which in a few left the potential's cell as it was.", "In our tests the cohesive energies of 22 transition metals missed by 0.4 eV per atom on average, and a compound carries its elements' errors in proportion.", "In our tests the cohesive energies of Th to Cm missed by up to 1 eV per atom.", "The states at the Fermi level are averaged over about 0.1 eV.", "A label such as S1 counts that element's sites, in the structure's order.", "The formation energy is relative to bcc Ba, ferromagnetic fcc Ni, α-Np and orthorhombic S₈.", "Our list of phases has no other structure of this formula, so none was compared.", "A partly filled 5f shell has several states in r²SCAN, and a calculation can end in one that is up to 0.1 eV per atom above the lowest, with another gap and another ranking of the magnetic orders. In our tests, r²SCAN's volumes for metals with moments on uranium, plutonium or americium ran from 6% too small to 15% too large.", "The moments on neptunium are the spins alone, without the orbital moment, which opposes the spin and is usually as large or larger. The real moments on neptunium, and their order, may be quite different, and in many such metals they vanish.", "Neptunium has no stable isotope, so this crystal is radioactive.", "r²SCAN can give a metal moments that are too large, or that the real one lacks, and can choose the wrong order."], "caution": "Some of these results are doubtful; see the notes after them.", "values": {"formation_energy_eV_per_atom": -1.936, "energy_above_hull_meV_per_atom": 34, "cohesive_energy_eV_per_atom": 5.34, "band_gap_eV": 0.0, "states_at_fermi_level_per_eV_per_atom": 0.12, "unenhanced_sommerfeld_coefficient_mJ_per_K2_per_mol_of_atoms": 0.27, "density_g_per_cm3": 7.12, "volume_Å3_per_atom": 23.27, "magnetic_order": "ferromagnetic", "kind_of_order_is_decided_in_this_method": false, "net_moment_μB_per_formula_unit": 8.0, "formation_energy_with_spin_orbit_eV_per_atom": -1.888, "band_gap_with_spin_orbit_eV": 0.0, "states_at_fermi_level_with_spin_orbit_per_eV_per_atom": 0.14, "dimensions_of_bonding": 3, "is_polar": false, "nearest_neighbours_Å": {"Ni–S": 2.27, "Np–S": 2.7, "Ba–S": 3.1}, "neighbours": {"Ba": "8 S (2 at 3.10, 4 at 3.21 and 2 at 3.68 Å) and 1 Ni at 3.59 Å", "Ni": "4 S (2 at 2.27 and 2 at 2.35 Å) [NiS₄ tetrahedron, angles 102 to 117°]", "Np": "6 S at 2.70 to 2.86 Å [NpS₆ octahedron, angles 86 to 94°]", "S1": "4 Np at 2.86 Å and 2 Ba at 3.68 Å", "S2": "2 Ni at 2.35 Å (117° apart), 2 Np at 2.70 Å and 2 Ba at 3.10 Å", "S3": "1 Ni at 2.27 Å, 3 Np (2 at 2.80 and 1 at 2.81 Å) and 2 Ba at 3.21 Å"}, "shortest_distances_of_other_pairs_Å": {"Ni–Np": 3.28}, "lowest_mixture_of_other_formulas": [{"formula": "Np2S3", "space_group": "Pnma", "share_of_atoms": 0.625, "formation_energy_eV_per_atom": -2.181, "structure_is_from": "the Materials Project"}, {"formula": "BaS", "space_group": "Fm-3m", "share_of_atoms": 0.25, "formation_energy_eV_per_atom": -2.428, "structure_is_from": "the Materials Project"}, {"formula": "Ni", "share_of_atoms": 0.125}], "energy_above_that_mixture_meV_per_atom": 34}, "structure": {"cell": {"a": 4.015, "b": 13.592, "c": 13.648}, "sites": [["Ba", "4c", 0, 0.1011, 0.25], ["Ni", "4c", 0, 0.8366, 0.25], ["Np", "8f", 0, 0.3637, 0.0622], ["S", "4a", 0, 0, 0], ["S", "4c", 0, 0.4269, 0.25], ["S", "8f", 0, 0.268, 0.6203]], "relaxed_in": "r²SCAN", "before_relaxation": {"source": "a calculated one from the Alexandria database", "left_out_as_compressed": true, "compared_with": "the relaxed cell, which is over 3% larger"}}, "notes_on_the_results": {"notes": ["Through its 8 S, Ba shares faces with 2 Ba, edges with 3 Ni and 10 Np, and corners with 2 Ba, 2 Ni and 4 Np. Through its 4 S, Ni shares edges with 3 Ba and 4 Np, and corners with 2 Ba, 2 Ni (Ni–S–Ni 117°) and 2 Np. Through its 6 S, Np shares edges with 5 Ba, 2 Ni and 5 Np, and corners with 2 Ba, 1 Ni and 3 Np (Np–S–Np 143 to 180°).", "The magnetic order is undecided, since the lowest states are too close to rank with confidence.", "It has no gap, as the valence and conduction bands overlap, by at least 0.36 eV. DFT can miss strong correlation in the 5f bands of neptunium, so the real states at the Fermi level may be quite different.", "With spin–orbit coupling it has no gap, as the valence and conduction bands, of both spins together, overlap by at least 0.34 eV. Without it there is none, as they overlap by at least 0.36 eV. The two overlaps come from different k-points, so a change in them needn't all be the coupling's."]}, "run_times": {"relaxation_and_ground_state": ["The learned potential PET-OMat, first guess at the structure, which DFT may not use (16 atoms): 11 s on 4 vCPUs (AMD EPYC).", "r²SCAN single point (16 atoms, 24 k-points, spin-polarised): 7.2 min on 4 vCPUs (Intel Xeon).", "r²SCAN single point, 16 runs (spin-polarised): from 83 s (32 atoms, 48 k-points, light settings) to 5.9 min (16 atoms, 96 k-points, light settings) on 16 vCPUs, summing to 47 min.", "r²SCAN relaxation (16 atoms, 180 k-points, spin-polarised, 8 steps): 9.1 min on 16 vCPUs (Intel Xeon).", "r²SCAN single point with band energies, 3 runs (16 atoms, 240 k-points, spin-polarised): from 2.5 min (bands at 8 k-points) to 4.7 min (bands at 124 k-points) on 16 vCPUs (Intel Xeon), summing to 9.7 min.", "r²SCAN single point with density of states (16 atoms, 96 k-points, 768-point k-mesh for the density of states, spin-polarised): 2.3 min on 16 vCPUs (Intel Xeon).", "r²SCAN+SOC single point with density of states (16 atoms, 96 k-points, 768-point k-mesh for the density of states): 26 min on 16 vCPUs (Intel Xeon).", "r²SCAN+SOC single point with band energies (16 atoms, 96 k-points, bands at 14 k-points): 13 min on 16 vCPUs (Intel Xeon).", "Together these used 29 vCPU-hours."]}}